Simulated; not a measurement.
{"formula": "La4IrTe2S", "space_group": "P2/m", "property": "electric field gradients and quadrupole couplings", "method": {"name": "r²SCAN+rVV10", "program": "dft", "known_error": "These runs use's own PAW data, which differ from the ground state's."}, "notes": ["The gradients are for atoms at rest. Vzz is the tensor's principal value of largest size. A coupling is the size of eQVzz/h, for the isotope's tabulated quadrupole moment Q (Stone, IAEA, INDC(NDS)-0833, 2021). A site's number counts its element's sites in the structure's order.", "Spin–orbit coupling is left out, which can move the gradients at and beside Ir and Te. In our tests it moved some heavy elements' by next to nothing, and Bi's in Bi₂Se₃ by over half."], "caution": "Some of these results are doubtful; see the notes after them.", "structure": {"cell": {"a": 7.62, "b": 4.264, "c": 7.873, "beta": 109.45}, "sites": [["La", "2m", 0.2603, 0, 0.778], ["La", "2n", 0.2192, 0.5, 0.2057], ["Ir", "1a", 0, 0, 0], ["Te", "1f", 0, 0.5, 0.5], ["Te", "1g", 0.5, 0, 0.5], ["S", "1e", 0.5, 0.5, 0]], "relaxed_in": "r²SCAN+rVV10", "starting_structure": "a calculated one from the Alexandria database"}, "values": {"sites": {"La1": {"Vzz_1e21_V_per_m2": -4.21, "asymmetry": 0.27, "isotope": "139La", "quadrupole_coupling_size_MHz": 21.0, "highest_NQR_line_MHz": 4.46}, "La2": {"Vzz_1e21_V_per_m2": -2.19, "asymmetry": 0.26, "isotope": "139La", "quadrupole_coupling_size_MHz": 10.9, "highest_NQR_line_MHz": 2.32}, "Ir": {"Vzz_1e21_V_per_m2": -43.6, "asymmetry": 0.23, "Vzz_axis": "towards a neighbouring La", "isotope": "191Ir", "quadrupole_coupling_size_MHz": 861, "highest_NQR_line_MHz": 434}, "Te1": {"Vzz_1e21_V_per_m2": -2.27, "asymmetry": 0.93}, "Te2": {"Vzz_1e21_V_per_m2": 5.62, "asymmetry": 0.39}, "S": {"Vzz_1e21_V_per_m2": 0.47, "asymmetry": 0.62, "isotope": "33S", "quadrupole_coupling_size_MHz": 0.784, "highest_NQR_line_MHz": 0.416}}}, "ground_state": {"method": "r²SCAN+rVV10", "program": "dft", "energy_above_hull_meV_per_atom": 19, "magnetic_order": "none"}, "notes_on_the_results": {"notes": ["By Löwdin's projections in the DFT code, Ir's d orbitals hold 8.09 electrons, and dxy + dx²−y² − (dxz + dyz)/2 − dz² is +0.04, with z along the axis of Vzz. These counts move charge from anions to cations, so they compare only between sites with like neighbours, and to about 0.03 electron. A positive imbalance makes Vzz more positive, but uneven p orbitals, which aren't counted, often outweigh it.", "The gradient at Ir is less sure than the known error says.", "At La1, La2, Te1, Te2 and S, a coarser mesh of k-points may change the gradient by up to a quarter, or by 0.04 × 10²¹ V/m² where it is small.", "Where the asymmetry is near 1, Vzz's sign and axis say little."]}, "run_times": {"this_property": ["r²SCAN+rVV10 single point with electric field gradients (8 atoms, 1,620 k-points): 82 s on 16 vCPUs (Intel Xeon).", "r²SCAN+rVV10 single point with electric field gradients on a coarser k-mesh as a check (8 atoms, 784 k-points): 68 s on 4 vCPUs (Intel Xeon).", "r²SCAN+rVV10 single point (8 atoms, 384 k-points): 17 s on 16 vCPUs (AMD EPYC).", "Together these used 31 vCPU-minutes."]}}